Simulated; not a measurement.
{"formula": "NiNb3S6", "space_group": "P6_322", "property": "vacancy", "of": {"defect": "S vacancy", "charge": 0}, "method": {"name": "r²SCAN supercell, relaxed in a fixed cell", "program": "dft", "known_error": "In 25 pure metals the vacancy's energy was 0.3 eV from the measured one on average and up to 1.1 eV off; no alloy or metallic compound was checked, and of magnetic compounds only two oxides, whose O vacancies were 0.3 and 0.9 eV too high."}, "notes": ["It is in an antiferromagnetic supercell of 80 atoms that repeats every 11.6 Å.", "In the compound the chemical potential of S is at most its element's, and wherever it is lower, the vacancy costs less by as much.", "The remaining notes are on the crystal's structure and ground state.", "Without a U, r²SCAN can turn an insulating sulfide or selenide with moments into a metal, as r²SCAN did GaV₄S₈ in our tests, though most such metals had no gap in HSE06 either.", "r²SCAN can give a metal moments that are too large, or that the real one lacks, and can choose the wrong order."], "values": {"formation_energy_with_its_atom_put_in_its_element_eV": 3.4, "the_same_with_no_atom_moved_eV": 3.58, "element_as": "orthorhombic S₈ (space group Fddd)", "change_of_net_moment_muB": 0.4}, "structure": {"cell": {"a": 5.801, "c": 11.974}, "sites": [["Ni", "2c", "1/3", "2/3", 0.25], ["Nb", "2a", 0, 0, 0], ["Nb", "4f", "1/3", "2/3", 0.5032], ["S", "12i", -0.0022, 0.3321, 0.6301]], "relaxed_in": "r²SCAN", "starting_structure": "a measured one from the Crystallography Open Database"}, "ground_state": {"method": "r²SCAN", "program": "dft", "energy_above_hull_meV_per_atom": 0, "magnetic_order": "antiferromagnetic"}, "notes_on_the_results": {"notes": ["A magnetic order or a slight distortion makes its S atoms unlike, and this is the cheapest that was calculated.", "Relaxing moves the nearest atoms: 1 Ni by 0.14 Å outwards; 3 Nb by 0.03 Å outwards on average.", "A learned potential (PET-OMat) gave DFT its first guesses, and found no other low minimum by pushing the atoms around this vacancy. Also relaxed: another S, 0.01 eV higher (its largest move is Ni's 0.14 Å); a third S, 0.04 eV higher (its largest move is Ni's 0.13 Å)."]}, "run_times": {"this_property": ["The learned potential PET-OMat, relaxations of a supercell with a vacancy (79 atoms, 3 defect positions): 65 s on 16 vCPUs (AMD EPYC).", "r²SCAN relaxation in a fixed cell, 4 runs (3×3×3 k-mesh, spin-polarised, 4 steps): from 4.6 min (80 atoms) to 6.3 min (79 atoms) on 16 vCPUs (AMD EPYC), summing to 21 min.", "r²SCAN single point, 5 runs (spin-polarised): from 64 s (40 atoms, 54 k-points) to 4.4 min (40 atoms, 250 k-points) on 16 vCPUs (AMD EPYC), summing to 17 min.", "r²SCAN single point, 3 runs (79 atoms, 5×5×5 k-mesh, spin-polarised): 8.1 to 11 min each on 32 vCPUs (AMD EPYC), summing to 29 min.", "Together these used 26 vCPU-hours.", "Its runs, timed or not, include those on the perfect crystal, but not any shared ones behind its element's energy."]}}